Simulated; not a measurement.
{"formula": "CsBiNb2O7", "space_group": "Pmc2_1", "property": "relaxed structure and formation energy", "method": {"name": "r²SCAN", "program": "dft", "known_error": "On oxides and halides in our tests, it missed measured formation enthalpies by 0.07 eV per atom and volumes by 1% on average. Its competing phases and elements may have used any of our builds. Put on one zero, their energies agreed within 0.13 meV per atom in nine of ten, but about one magnetic run in fifty ended in another state."}, "notes": ["A learned potential took the relaxation's first steps, and DFT finished it. No distortion of lower symmetry was looked for, except any that an order of spins or orbitals brings, so the crystal may be unstable against one.", "The values with spin–orbit coupling rest on a further run, with no atom moved. All the others leave it out. In our tests on four compounds of Pb, formation energies lay 0.12 eV per atom below measured enthalpies on average without the coupling, and 0.03 below with it.", "The hull is built from a list of measured and predicted phases of these elements, in the same method. Most of those were relaxed by a learned potential and then loosely by DFT, which in a few left the potential's cell as it was.", "In our tests the cohesive energies of 22 transition metals missed by 0.4 eV per atom on average, and a compound carries its elements' errors in proportion.", "Without spin–orbit coupling, which lowers free atoms of Tl, Pb, Bi and Po, the cohesive energy is too high.", "A label such as O1 counts that element's sites, in the structure's order.", "The formation energy is relative to bcc Cs, rhombohedral Bi, bcc Nb and O₂ molecules.", "Our list of phases has no other structure of this formula, so none was compared."], "structure": {"cell": {"a": 11.539, "b": 5.417, "c": 5.495}, "sites": [["Cs", "2a", 0, 0.2426, 0], ["Bi", "2b", 0.5, 0.223, 0.0585], ["Nb", "4c", 0.2932, 0.2543, 0.4933], ["O", "2b", 0.5, 0.1773, 0.4547], ["O", "4c", 0.1409, 0.2752, 0.4968], ["O", "4c", 0.3169, 0.0547, 0.1737], ["O", "4c", 0.3409, 0.4664, 0.7626]], "relaxed_in": "r²SCAN", "before_relaxation": {"source": "a calculated one from the Materials Project", "space_group": "Pmc2_1", "cell": {"a": 11.662, "b": 5.491, "c": 5.588}, "sites": [["Cs", "2a", 0, 0.2428, 0], ["Bi", "2b", 0.5, 0.2247, 0.0605], ["Nb", "4c", 0.2946, 0.2539, 0.4945], ["O", "2b", 0.5, 0.1746, 0.4544], ["O", "4c", 0.1411, 0.2783, 0.498], ["O", "4c", 0.3163, 0.0551, 0.1735], ["O", "4c", 0.3435, 0.4674, 0.7612]]}}, "values": {"formation_energy_eV_per_atom": -2.504, "energy_above_hull_meV_per_atom": 0, "cohesive_energy_eV_per_atom": 5.75, "band_gap_eV": 3.05, "gap_is_direct": false, "least_direct_gap_eV": 3.12, "density_g_per_cm3": 6.19, "volume_Å3_per_atom": 15.61, "magnetic_order": "none", "formation_energy_with_spin_orbit_eV_per_atom": -2.461, "band_gap_with_spin_orbit_eV": 3.04, "least_direct_gap_with_spin_orbit_eV": 3.12, "dimensions_of_bonding": 3, "is_polar": true, "nearest_neighbours_Å": {"Nb–O": 1.76, "Bi–O": 2.19, "Cs–O": 3.08}, "neighbours": {"Cs": "8 O at 3.08 to 3.24 Å [CsO₈ cube; 2 more O at 3.91 Å]", "Bi": "8 O (4 at 2.19 to 2.39 and 4 at 2.73 to 2.78 Å) [4 more O at 3.30 to 3.35 Å]", "Nb": "6 O (5 at 1.76 to 2.08 and 1 at 2.43 Å) [NbO₆ octahedron, uneven bonds, angles 73 to 104°]", "O1": "2 Bi at 2.19 and 2.24 Å and 2 Nb at 2.43 Å", "O2": "1 Nb at 1.76 Å and 4 Cs at 3.08 to 3.24 Å", "O3": "2 Nb at 1.96 and 2.08 Å (148° apart) and 1 Bi at 2.39 Å", "O4": "2 Nb at 1.95 and 2.05 Å (146° apart) and 2 Bi at 2.73 and 2.78 Å"}, "shortest_distances_of_other_pairs_Å": {"Bi–Nb": 3.38, "Bi–Bi": 3.66, "Cs–Cs": 3.8, "Nb–Nb": 3.83}, "lowest_mixture_of_other_formulas": [{"formula": "BiNbO4", "space_group": "Pnna", "share_of_atoms": 0.545, "formation_energy_eV_per_atom": -2.304, "structure_is_from": "the Materials Project"}, {"formula": "CsNbO3", "space_group": "P2_1/c", "share_of_atoms": 0.455, "formation_energy_eV_per_atom": -2.732, "structure_is_from": "the Materials Project"}], "energy_above_that_mixture_meV_per_atom": -5}, "notes_on_the_results": {"notes": ["Through its 8 O, Bi shares faces with 2 Nb, edges with 2 Bi and 4 Nb, and corners with 2 Bi and 2 Nb. Through its 6 O, Nb shares a face with 1 Bi, edges with 2 Bi, and corners with 1 Bi and 5 Nb (Nb–O–Nb 146 to 158°). That count leaves out Cs.", "The relaxed crystal is itself among the listed phases, one from the Materials Project, and the Materials Project or the COD lists a sample in its space group.", "No moments survive from a start with parallel spins.", "The band gap is indirect, from a point near k = (0, 0.26, 0) to the zone-boundary point k = (0.5, 0, 0). The least direct gap lies at Γ. Here k is in the reciprocal axes of the conventional cell.", "Without spin–orbit coupling, a wide gap in r²SCAN of an oxide of Bi is typically within about 10% of the measured edge of absorption."]}, "run_times": {"relaxation_and_ground_state": ["The learned potential PET-MAD, first guess at the structure, which DFT may not use (22 atoms): 17 s on 4 vCPUs (AMD EPYC).", "r²SCAN single point, 2 runs (22 atoms): 18 s (18 k-points) and 37 s (36 k-points, spin-polarised) on 4 vCPUs (AMD EPYC).", "r²SCAN single point (22 atoms, 144 k-points): 32 s on 16 vCPUs (AMD EPYC).", "r²SCAN relaxation (22 atoms, 36 k-points, 6 steps): 15 s on 16 vCPUs (AMD EPYC).", "r²SCAN single point with band energies, 2 runs (22 atoms, 36 k-points): 13 s (bands at 24 k-points) and 21 s (bands at 72 k-points) on 16 vCPUs (AMD EPYC).", "r²SCAN+SOC single point with band energies (22 atoms, 18 k-points, bands at 14 k-points): 32 s on 16 vCPUs (AMD EPYC).", "Together these used 35 vCPU-minutes."]}}